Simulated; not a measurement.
{"formula": "GaAs", "space_group": "P6_3mc", "property": "point defect", "of": {"defect": "Mg on Ga's site"}, "method": {"name": "DD-RSH-CAM supercell at one k-point, with the atoms held where r²SCAN left them after a search in PBEsol, and corrected for its size", "program": "VASP 6.6.1, with our DFT code for the band gap and the permittivities, and pydefect 0.10.1 for the correction", "known_error": "Four deep acceptors' levels were 0.4 to 1.2 eV deeper than measured."}, "notes": ["Charges from +1 to −1 were calculated, in a supercell of 48 atoms whose images lie 10.4 Å apart. There, at one mean-value k-point, away from Γ, VASP relaxed eight defect structures with PBEsol, and then, with r²SCAN, the best at each charge that the defect held. A relaxation stops, often at its first step in the second functional, once it is predicted to gain under 4 meV more in the first or 8 meV in the second, and that gain is counted. One that runs out of steps may have up to 50 meV left. The size correction (after Kumagai and Oba) uses a static permittivity of 12.7 to 13.4 by axis.", "Only the nearest neighbours are listed, so longer bonds may be left out.", "A shallow level's depth isn't the hybrid's own, since the model takes its mass and permittivity from the study in r²SCAN."], "caution": "Some of these results are doubtful; see the notes after them.", "structure": {"cell": {"a": 3.994, "c": 6.587}, "sites": [["Ga", "2b", "1/3", "2/3", 0], ["As", "2b", "1/3", "2/3", 0.3739]], "relaxed_in": "r²SCAN", "starting_structure": "a calculated one from the Open Quantum Materials Database"}, "values": {"host_band_gap_eV": 1.52, "stable_charges": [0, -1], "transition_levels": [{"charges": "0/-1", "above_valence_band_eV": 0.04, "below_conduction_band_eV": 1.49, "kind": "shallow acceptor"}]}, "measured": ["Measured on GaAs (F-43m): defect level above the valence band 28.4 meV (for Mg, acceptor, Ga site, optical).", "Measured on GaAs (F-43m): defect level above the valence band 0.028 eV (for Mg, shallow acceptor).", "Measured on GaAs (zincblende, F-43m): defect level above the valence band 0.028 eV (for Mg, acceptor).", "Measured on GaAs (F-43m): defect level above the valence band 28.4 meV (for Mg, acceptor, Ga site).", "Measured on GaAs (zincblende, F-43m): defect level above the valence band 0.028 eV (for Mg, acceptor, Ga site).", "Measured on GaAs (F-43m): defect level above the valence band 28.8 meV (for Mg, acceptor, Ga site)."], "ground_state": {"method": "r²SCAN", "program": "our DFT code", "energy_above_hull_meV_per_atom": 11, "magnetic_order": "none"}, "notes_on_the_results": {"notes": ["VASP then ran DD-RSH-CAM on two of the defect's structures and on the perfect cell, with the atoms held. Those are the states that were stable in r²SCAN or might become so, and the hybrid hasn't tested any other charge. The valence-band top is the perfect cell's highest level, moved by r²SCAN's step from its k-point to the true top, and the gap of 1.5 eV is DD-RSH-CAM's by our DFT code. DD-RSH-CAM's share of exact exchange falls from 100% at short range to 9% at long range, which is the inverse of the crystal's electronic permittivity, and is half way between at 0.4 Å.", "As the Fermi level rises through the gap, the defect's charge goes from 0 to −1. (0/−1) is shallow: no deeper state of its hole was found, and a hydrogen-like model with a calculated band mass of 0.47 free-electron masses binds it by roughly 0.039 eV. No positive state was found to be stable in the gap.", "Counting from the valence-band top, the study from r²SCAN's energies, in HSE06's gap of 1.3 eV, has (0/−1) shallow, about 0.039 eV from the valence-band top by a hydrogen-like model.", "At a charge of −1, it has 4 As at 2.53 Å, where Ga had 4 As at 2.45 Å.", "In DD-RSH-CAM some of the charge is in a band at a charge of 0, so that state is left out.", "These further numbers aren't settled. A state at a charge of 0 isn't counted, since some of the charge is in a band. If it is counted, then by DD-RSH-CAM's own states, at 0 and −1, (0/−1) lies 0.01 eV above the valence-band top. The energy of so spread a hole depends on the cell. At its one k-point, the perfect crystal's highest filled level lies 0.36 eV below the valence-band top, and the hole gains up to 0.17 eV by exchange with itself.", "The remaining notes are on the crystal's structure and ground state.", "The crystal lies 11 meV per atom above another structure of this formula, a measured one (COD 9008845) in space group F-43m.", "At its size, the gap in r²SCAN is typically 20 to 40% too narrow, by our tests, and can be under half the real one."]}, "run_times": {"this_property": ["Our DFT code, r²SCAN DFPT permittivity and Born charges with their ground state (4 atoms, 320 k-points, 1,152-point k-mesh for the density and further k-points of its own for the field's response): 5 s on one H100 GPU.", "Our DFT code, RPA@r²SCAN dielectric matrix at one q-point with its ground state (4 atoms, 2×2×2 k-mesh, 817 empty bands, 150 eV screening cutoff): 11 s on 4 vCPUs (AMD EPYC).", "Our DFT code, DD-RSH-CAM single point (4 atoms, 196 k-points): 19 s on 16 vCPUs (AMD EPYC).", "Our DFT code, DD-RSH-CAM's screened stand-in single point with band energies (4 atoms, 196 k-points, bands at 1 k-point): 30 s on 16 vCPUs (AMD EPYC).", "Our DFT code, r²SCAN single point (4 atoms, 144 k-points): 5 s on 4 vCPUs (AMD EPYC).", "Our DFT code, HSE06 single point with band energies (4 atoms, 196 k-points, bands at 1 k-point): 20 s on 16 vCPUs (AMD EPYC).", "Our DFT code, r²SCAN single point with band energies (4 atoms, 320 k-points, bands at 4 k-points): 7 s on 4 vCPUs (AMD EPYC).", "Our DFT code, r²SCAN DFPT Γ-point phonons, permittivity and Born charges with their ground state (4 atoms, 320 k-points, 1,152-point k-mesh for the density and further k-points of its own for the field's response): 88 s on 4 vCPUs (AMD EPYC).", "pydefect, finite-size charge corrections, 8 runs: 2 to 3 s each on 4 vCPUs, summing to 22 s.", "Its runs, timed or not, include those on the perfect crystal, and the semilocal search for the defect's structures."]}}